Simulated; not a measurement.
{"formula": "Li3CuFe3O8", "space_group": "R-3m", "property": "magnetic ground state among collinear orders", "method": {"name": "r²SCAN+U (U = 2.5 eV on Fe)", "program": "dft", "known_error": "On oxides and halides with a U in our tests, it told rightly whether a magnet has a net moment or is an antiferromagnet in 158 of 184, missed measured ordered moments by 0.3 μB on average, and gave an order to 10 of 11 that really have none. Its competing phases and elements may have used any of our builds. Put on one zero, their energies agreed within 0.13 meV per atom in nine of ten, but about one magnetic run in fifty ended in another state."}, "notes": ["The moments are spins alone, and a site's is that within a sphere whose radius is about 0.4 of its atom's shortest bond.", "A label such as O1 counts that element's sites, in the structure's order.", "r²SCAN binds monovalent Cu in oxides too weakly against divalent Cu and the metal, by about 0.1 eV for each Cu atom in our test against measurement. So it makes Cu₂O unstable against CuO and Cu, though the real one is stable."], "caution": "Some of these results are doubtful; see the notes after them.", "structure": {"cell": {"a": 5.868, "c": 14.476}, "sites": [["Li", "9d", 0.5, 0, 0.5], ["Cu", "3a", 0, 0, 0], ["Fe", "9e", 0.5, 0, 0], ["O", "6c", 0, 0, 0.2565], ["O", "18h", 0.1595, 0.8405, 0.0733]], "relaxed_in": "r²SCAN+U (U = 2.5 eV on Fe)", "starting_structure": "a calculated one from the Materials Project"}, "values": {"magnetic_order": "antiferromagnetic", "kind_of_order_is_decided_in_this_method": true, "net_moment_μB_per_formula_unit": 0.0, "site_moments_μB": {"Cu": [0.58, -0.58], "Fe": [3.98, -3.98], "O1": [0.33, -0.33], "O2": [0.27, -0.27]}, "list_of_orders": [{"order": "the ground state's order (spins opposed in none of the Cu–Fe pairs at 2.93 Å, none of the Fe–Fe pairs at 2.93 Å, none of the Cu–Fe pairs at 5.08 Å and all at 5.11 Å)", "energy_meV_per_magnetic_atom": -4.7}, {"order": "parallel spins", "energy_meV_per_magnetic_atom": 0}, {"order": "spins opposed in all of the Cu–Fe pairs at 2.93 Å, none of the Fe–Fe pairs at 2.93 Å, all of the Cu–Fe pairs at 5.08 Å and none at 5.11 Å", "energy_meV_per_magnetic_atom": 11.8}, {"order": "Cu opposed to Fe (spins opposed in all of the Cu–Fe pairs at 2.93 Å, none of the Fe–Fe pairs at 2.93 Å, all of the Cu–Fe pairs at 5.08 Å and all at 5.11 Å)", "energy_meV_per_magnetic_atom": 15.5}]}, "ground_state": {"method": "r²SCAN+U", "program": "dft", "energy_above_hull_meV_per_atom": 84}, "notes_on_the_results": {"notes": ["By their coarse meshes of k-points, the list's energies can be several meV off.", "Spins are parallel out to 5.08 Å, and opposed in all of the Cu–Fe pairs at 5.11 Å and in all of the Fe–Fe pairs at 5.11 Å. The spins form alternating (001) layers, 4.8 Å apart.", "This is the lowest state found from 11 collinear starts. The list's distances and energies, per Cu or Fe atom, are from rougher runs with fewer k-points, on the structure relaxed from parallel spins. With the full k-points, and relaxed only where that promised a gain, this state lies 5.1 meV per Cu or Fe atom below parallel spins. Relaxing this order promised next to no gain, so its structure is the one to which the parallel start relaxed. The list leaves out further states, from +11.8 up.", "The Cu ions lie on a symmetry axis and, by a rough count from the net moment, may have their d level partly filled, and no run started from a Jahn–Teller distortion that alternates from ion to ion. So r²SCAN+U could have missed a gap that needs such a distortion, or an order of the orbitals or charges.", "The electrons with a U may settle in several states, and this is the lowest that a search found in this cell.", "The crystal comes out as a metal with its U, which suits insulators: a U favours moments, and an order of charges or orbitals that would open a gap can be missed."]}}